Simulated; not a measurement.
{"formula": "Nd3CoAlS7", "space_group": "P6_3", "property": "pair of antisites", "of": {"defect": "Al and Co on each other's sites", "charge": 0}, "method": {"name": "r²SCAN supercell, relaxed in a fixed cell", "program": "our DFT code", "known_error": "It wasn't checked against measurement; in our tests larger cells changed it by up to 0.52 eV, and may change it by more where the two atoms aren't neighbours or leave their sites."}, "notes": ["Two nearby atoms of unlike elements, from among Al, Co and Nd, were exchanged in an antiferromagnetic supercell of 96 atoms that repeats every 11.7 Å, and all atoms were relaxed in the fixed cell.", "Only the neutral defect was calculated, though in a crystal with a gap a charged one may cost less.", "The remaining notes are on the crystal's structure and ground state.", "Nd is calculated as trivalent, with its 4f electrons held in the core, so their moment and levels are left out. Its PAW file is pslibrary's, regenerated with an added f projector that was set by agreement with VASP.", "r²SCAN can choose the wrong magnetic order, or give one to a crystal that really has none."], "caution": "The crystal's structure or ground state is in some doubt; see the notes after the results.", "structure": {"cell": {"a": 9.903, "c": 6.196}, "sites": [["Nd", "6c", 0.153, 0.3765, 0], ["Co", "2a", 0, 0, 0.3145], ["Al", "2b", "1/3", "2/3", 0.4237], ["S", "2b", "1/3", "2/3", 0.7826], ["S", "6c", 0.0961, 0.23, 0.5806], ["S", "6c", 0.095, 0.5719, 0.278]], "relaxed_in": "r²SCAN", "starting_structure": "a calculated one from the Materials Project"}, "values": {"energy_to_exchange_two_nearby_atoms_eV": 0.78}, "ground_state": {"method": "r²SCAN", "program": "our DFT code", "energy_above_hull_meV_per_atom": 12, "magnetic_order_without_4f_moments": "antiferromagnetic", "kind_of_order_is_decided_in_this_method": false}, "notes_on_the_results": {"notes": ["The cheapest pair is Al–Co (6.20 Å), whose exchange takes 0.78 eV.", "The mean distance to the atoms that were nearest to each site goes from 2.24 to 2.27 Å with Co on Al's site (4 S) and from 2.52 to 2.45 Å with Al on Co's site (6 S).", "The exchanged atoms' moments: Co +2.3 μB, against +2.4 on its own site. Each is counted in a sphere whose size follows the atom's shortest bond, so part of a change can come from that. The crystal's gap in r²SCAN is 0.79 eV, and the swap leaves 2.0 electrons in it, about 0.2 eV above the valence band.", "A learned potential (PET-OMat) gave DFT its first guesses. It finds the crystal itself ready to distort, which may be its own error, so it didn't look for other minima, and one may be lower. Also relaxed: Al–Co (5.77 Å), 0.03 eV higher; Al–Co (6.23 Å), 0.08 eV higher; Al–Co (5.75 Å), 0.10 eV higher. Further pairs were relaxed only with that potential, which puts Co–Nd (3.79 Å), another Co–Nd (3.79 Å), Co–Nd (3.78 Å) and 3 more higher, though it can misrank them, but can't rule out Co–Nd (3.43 Å), another Co–Nd (3.43 Å) and Co–Nd (3.48 Å).", "The remaining notes are on the crystal's structure and ground state.", "In its magnetic order, a distortion shifts atoms by up to 0.02 Å, which is averaged out in the structure that is given.", "Without a U, the gap in r²SCAN of a compound with moments on an open d shell can be several times too narrow."]}, "run_times": {"this_property": ["The learned potential PET-OMat, relaxations of a supercell with an antisite pair (96 atoms, 13 defect positions): 2.4 min on 16 vCPUs (Intel Xeon).", "Our DFT code, r²SCAN relaxation in a fixed cell, 5 runs (96 atoms, 9 k-points, spin-polarised): from 4.6 min (6 steps) to 12 min (7 steps) on 16 vCPUs, summing to 34 min.", "Our DFT code, r²SCAN single point, 10 runs (spin-polarised): from 41 s (48 atoms, 18 k-points) to 12 min (96 atoms, 9 k-points) on 16 vCPUs, summing to 69 min.", "Together these used 28 vCPU-hours.", "Its runs, timed or not, include those on the perfect crystal."]}}